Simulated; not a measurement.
{"material": "P6₃/mmc Sr(10-10) on P-31m Ta₂N(11-2-1)", "family": "joints between two conductors", "design": {"substrate": "Ta2N", "film": "Sr", "fit": 1}, "method": "One abrupt interface between two stoichiometric slabs in vacuum, at 0 K, with the film strained to the substrate. Indices are on the axes of each space group's standard setting. Each crystal was relaxed beforehand in r²SCAN+rVV10 in VASP. The learned potential PET-MAD ranked its faces and endings, and with D3 chose the arrangement, and but for magnetic metals and some other magnets set the film's thinning and inner displacements and each slab's far face, which DFT holds as they are. r²SCAN+rVV10 in our DFT code (PAW, 480 eV, dipole correction) relaxed up to 6 Å on each side of the interface, and the same atoms of each slab alone, for up to three pairs of endings. The values are those of the pair with the highest work of separation less the cost of its two cuts, which is the potential's less what the bare slabs gain in DFT.", "check_against_measurements": {"summary": "The works were compared with published values for 30 pairs. The 6 pairs of solid elements, whose values rest on estimated surface energies, were 0.27 J/m² off (root mean square), but the 24 of a metal on a carbide, nitride or boride, mostly measured as liquid drops and then raised by 28% (the median by which the solid metals' calculated surface energies exceed their liquids' measured surface tensions), were 1.3 J/m² too high on average, and their differences hardly beat predicting none (1.15 against 1.26 J/m²). The work functions of 41 faces, nearly all of elements, were 0.31 eV off, and 0.11 eV too low on average. Works between other compounds, and the distance, are unchecked. About a fifth of the library was added after this comparison: most of its magnets, ordered alloys and semimetals, every crystal of over 24 atoms, and those with Pr, Nd or a noble gas.", "properties": {"work of separation": {"bar": "missed, with an error in a change of 1.18 J/m², against a bar of 0.45 and 1.44 for predicting no change", "least_change_taken_as_resolved": "1.45 J/m²"}, "contact potential": {"bar": "missed, with an error in a change of 0.41 eV, against a bar of 0.30 and 0.82 for predicting no change", "least_change_taken_as_resolved": "0.45 eV"}}}, "warnings": ["Nothing tests how far the two crystals would react in time, or whether this interface could be grown. Other faces, endings or oxygen contents can give very different values."], "substrate": {"formula": "Ta2N", "space_group": "P-31m", "lattice_lengths_A": [5.279, 5.279, 4.923], "face": "(11-2-1)", "cells_in_the_ending": 1, "outer_planes_before_relaxing": "Ta₃N₂, Ta₃ at 0.4 Å, N at 1.3 Å, Ta₃N₂ at 2.4 Å", "on_the_relaxed_bare_face": "each element's outermost atom lies at a depth of 0.0 Å for N and 0.2 Å for Ta", "bare_work_function_eV": 4.32}, "film": {"formula": "Sr", "space_group": "P6_3/mmc", "lattice_lengths_A": [4.275, 4.275, 7.102], "face": "(10-10)", "cells_in_the_ending": 1, "outer_planes_before_relaxing": "Sr, Sr at 1.2 Å", "note": "The lattice lengths are the unstrained crystal's, and the bare levels the strained film's.", "bare_work_function_eV": 2.65}, "fit": "5 cells of Sr(10-10) on 3 of Ta₂N(11-2-1), with [2-42-3] along [11-26], in 153.2 Å² and 175 atoms; the film is strained by +1.3% and −0.4% in the plane and −0.4% along its normal", "values": {"work_of_separation_J_per_m2": 1.54, "shortest_distance_across_A": 2.68, "contact_potential_eV": -1.68}, "standard_errors": {"work_of_separation_J_per_m2": 0.01, "contact_potential_eV": 0.06, "shortest_distance_across_A": 0.06}, "definitions": {"work_of_separation_J_per_m2": "The energy to part the interface into two relaxed slabs, with the film still strained.", "shortest_distance_across_A": "The shortest distance between an atom of the substrate and one of the film.", "contact_potential_eV": "The film's work function less the substrate's, on the bare faces that join.", "standard_errors": "Rough allowances for tied endings, a field in a slab, charge in r²SCAN's bands or a semimetal's gap on the k-mesh. They aren't statistical, and leave out the method's own error."}, "search": ["the learned potential PET-MAD, with D3's dispersion, relaxed 32 placings of 2 pairs of endings, and has a work of separation of 1.65 J/m² for this one", "Ta₂N ends, before relaxing and in one cell of its face, in Ta₃N₂, Ta₃ at 0.4 Å, N at 1.3 Å, Ta₃N₂ at 2.4 Å", "Sr ends, before relaxing and in one cell of its face, in Sr, Sr at 1.2 Å"], "other_endings": ["in the same DFT with Ta₂N ending in N, Ta₃N₂ at 1.1 Å, Ta₃ at 1.3 Å, N at 2.3 Å, which ranks 0.04 J/m² behind: contact potential −1.56 eV and work of separation 1.53 J/m², with a bare work function of 4.20 eV for Ta₂N and Sr–N nearest across (its joined cell's furthest atom, of Sr, moved 0.96 Å)", "another pair of endings ties with the first, in this ranking or in the potential's alone, so its values could have come first"], "bonding": "shortest distance across 2.68 Å (Sr–N, the film's atom first); contacts within 1.17 times their covalent radii and 0.7 Å of both atoms' shortest: Sr–N 2.6 per nm² at 2.68–2.87 Å, Sr–Ta 13.1 per nm² at 3.06–4.07 Å", "structure": {"cell_A": [[-8.646, 7.076, 0.0], [-4.364, -14.152, 0.0], [0.0, 0.0, 38.4]], "symbols": "N Ta Ta Ta N N Ta Ta Ta N Ta Ta Ta N N Ta Ta Ta N Ta Ta Ta N N Ta Ta Ta N Ta Ta Ta N N Ta Ta Ta N Ta Ta Ta N N Ta Ta Ta N Ta Ta Ta N N Ta Ta Ta N Ta Ta Ta N N Ta Ta Ta N Ta Ta Ta N N Ta Ta Ta N Ta Ta Ta N N Ta Ta Ta N Ta Ta Ta N N Ta Ta Ta N Ta Ta Ta N N Ta Ta Ta N Ta Ta Ta N N Ta Ta Ta N Ta Ta Ta N N Ta Ta Ta N Ta Ta Ta N N Ta Ta Ta N Ta Ta Ta N N Ta Ta Ta Sr Sr Sr Sr Sr Sr Sr Sr Sr Sr Sr Sr Sr Sr Sr Sr Sr Sr Sr Sr Sr Sr Sr Sr Sr Sr Sr Sr Sr Sr Sr Sr Sr Sr Sr Sr Sr Sr Sr Sr", "substrate_atoms": 135, "positions_from_the_learned_potential_A": [[-6.68, -0.44, 6.86], [-8.09, 0.72, 7.67], [-2.81, -1.56, 7.8], [-4.81, -4.01, 7.8], [-10.24, 0.53, 7.65], [-8.33, 2.86, 7.65], [-1.78, -4.44, 8.09], [-8.54, 5.01, 7.95], [-3.74, -6.76, 7.95], [-3.3, -3.2, 9.0], [-4.83, -1.95, 9.9], [-8.21, 2.77, 9.96], [-10.13, 0.43, 9.96], [-8.39, 4.91, 10.11], [-3.61, -6.9, 10.11], [-7.19, -0.02, 10.31], [-3.8, -4.78, 10.32], [-1.86, -2.41, 10.32], [-8.64, 1.17, 11.31], [-1.47, -4.7, 12.28], [-3.4, -7.06, 12.28], [-8.19, 4.73, 12.28], [-3.61, -4.92, 12.47], [-1.68, -2.56, 12.47], [-3.82, -2.78, 12.66], [-1.9, -0.42, 12.65], [-5.75, -5.13, 12.65], [-5.29, -1.57, 13.63], [-6.76, -0.38, 14.64], [-1.5, -2.73, 14.6], [-3.4, -5.05, 14.6], [-1.67, -0.57, 14.82], [-5.55, -5.32, 14.82], [-9.14, 1.56, 15.04], [-5.74, -3.18, 14.97], [-3.8, -0.83, 14.98], [-1.98, -4.27, 15.99], [-3.5, -3.04, 16.89], [-5.37, -5.45, 16.88], [-1.48, -0.73, 16.89], [-5.6, -3.3, 17.26], [-3.65, -0.92, 17.25], [-5.79, -1.16, 17.19], [-2.55, -5.9, 17.22], [-9.12, 3.7, 17.21], [-12.47, -7.51, 6.86], [-5.24, -13.43, 7.67], [-8.6, -8.64, 7.8], [-6.24, 3.06, 7.8], [-3.02, 0.53, 7.65], [-5.48, -11.29, 7.65], [-7.57, -11.52, 8.09], [-5.68, -9.14, 7.95], [-5.17, 0.32, 7.95], [-9.09, -10.28, 9.0], [-10.62, -9.03, 9.9], [-5.35, -11.38, 9.96], [-2.91, 0.43, 9.96], [-5.53, -9.24, 10.11], [-5.04, 0.18, 10.11], [-12.98, -7.1, 10.31], [-5.22, 2.3, 10.32], [-7.65, -9.49, 10.32], [-5.79, -12.98, 11.31], [-7.26, -11.78, 12.28], [-4.83, 0.01, 12.28], [-5.33, -9.42, 12.28], [-5.04, 2.14, 12.47], [-7.47, -9.64, 12.45], [-5.24, 4.27, 12.63], [-7.68, -7.5, 12.63], [-7.18, 1.92, 12.68], [-6.72, 5.49, 13.6], [-12.55, -7.43, 14.54], [-7.3, -9.83, 14.57], [-4.86, 2.0, 14.61], [-7.45, -7.65, 14.77], [-6.99, 1.74, 14.88], [-6.28, -12.58, 14.99], [-7.16, 3.88, 14.93], [-9.59, -7.89, 14.9], [-3.44, 2.79, 15.96], [-9.3, -10.1, 16.86], [-6.78, 1.67, 16.99], [-7.34, -7.85, 16.79], [-7.03, 3.83, 17.22], [-9.46, -8.0, 17.2], [-11.58, -8.2, 16.99], [-3.95, 1.16, 17.22], [-6.32, -10.51, 17.2], [-5.25, -7.51, 6.86], [-6.66, -6.36, 7.67], [-10.02, -1.56, 7.8], [-12.03, -4.01, 7.8], [-8.81, -6.54, 7.65], [-6.9, -4.22, 7.65], [-9.0, -4.44, 8.09], [-7.11, -2.07, 7.95], [-10.96, -6.76, 7.95], [-10.52, -3.2, 9.0], [-3.4, -9.03, 9.9], [-6.78, -4.31, 9.96], [-8.7, -6.65, 9.96], [-6.96, -2.16, 10.11], [-10.83, -6.9, 10.11], [-5.76, -7.1, 10.31], [-11.02, -4.78, 10.32], [-9.08, -2.41, 10.32], [-7.22, -5.9, 11.31], [-8.69, -4.7, 12.28], [-10.62, -7.06, 12.28], [-6.76, -2.35, 12.28], [-10.83, -4.92, 12.47], [-8.89, -2.56, 12.48], [-11.02, -2.78, 12.66], [-9.11, -0.42, 12.68], [-4.32, -12.21, 12.65], [-3.85, -8.66, 13.63], [-5.32, -7.45, 14.56], [-8.73, -2.72, 14.62], [-10.63, -5.06, 14.62], [-8.89, -0.58, 14.88], [-4.13, -12.39, 14.83], [-7.71, -5.49, 14.97], [-4.32, -10.26, 14.97], [-11.03, -0.83, 15.0], [-9.2, -4.27, 16.0], [-10.75, -3.05, 16.93], [-3.88, -12.5, 16.92], [-8.79, -0.77, 16.99], [-4.23, -10.36, 17.26], [-10.96, -0.92, 17.27], [-4.46, -8.23, 17.18], [-9.67, -5.92, 17.23], [-7.7, -3.44, 17.26], [-2.81, 2.25, 31.54], [-9.33, -8.37, 30.38], [-5.01, -11.9, 27.94], [-7.17, -8.37, 26.71], [-2.81, 2.25, 24.26], [-9.34, -8.32, 23.26], [-4.97, -11.44, 20.09], [-7.16, -7.89, 19.82], [-2.82, -4.83, 31.54], [-4.98, -1.29, 30.38], [-9.31, 2.25, 27.94], [-2.82, -1.29, 26.71], [-2.83, -4.83, 24.26], [-4.96, -1.29, 23.31], [-9.4, 2.53, 20.27], [-2.92, -0.97, 19.81], [-11.49, -4.83, 31.54], [-5.0, -8.37, 30.38], [-9.33, -4.83, 27.94], [-2.83, -8.37, 26.71], [-11.49, -4.83, 24.26], [-5.0, -8.34, 23.25], [-9.35, -4.34, 20.24], [-2.63, -7.93, 19.91], [-7.14, 2.25, 31.54], [-0.65, -1.29, 30.38], [-4.98, 2.25, 27.94], [-7.13, 5.79, 26.71], [-7.14, 2.25, 24.26], [-0.68, -1.26, 23.3], [-4.87, 2.67, 20.12], [-11.67, -7.82, 19.92], [-7.16, -4.83, 31.54], [-9.31, -1.29, 30.38], [-5.0, -4.83, 27.94], [-7.15, -1.29, 26.71], [-7.16, -4.83, 24.26], [-9.31, -1.27, 23.38], [-5.02, -4.33, 19.94], [-7.14, -0.67, 20.01]], "relaxed_positions_A": [[-6.68, -0.44, 6.86], [-8.09, 0.72, 7.67], [-2.81, -1.56, 7.8], [-4.81, -4.01, 7.8], [-10.24, 0.53, 7.65], [-8.33, 2.86, 7.65], [-1.78, -4.44, 8.09], [-8.54, 5.01, 7.95], [-3.74, -6.76, 7.95], [-3.3, -3.2, 9.0], [-4.83, -1.95, 9.9], [-8.21, 2.77, 9.96], [-10.13, 0.43, 9.96], [-8.39, 4.91, 10.11], [-3.61, -6.9, 10.11], [-7.19, -0.02, 10.31], [-3.8, -4.78, 10.32], [-1.86, -2.41, 10.32], [-8.64, 1.17, 11.31], [-1.47, -4.7, 12.28], [-3.4, -7.06, 12.28], [-8.19, 4.73, 12.28], [-3.61, -4.93, 12.48], [-1.68, -2.56, 12.47], [-3.81, -2.79, 12.63], [-1.89, -0.42, 12.64], [-5.75, -5.14, 12.65], [-5.28, -1.59, 13.63], [-6.76, -0.38, 14.61], [-1.49, -2.73, 14.61], [-3.41, -5.07, 14.62], [-1.67, -0.57, 14.79], [-5.57, -5.33, 14.81], [-9.14, 1.55, 14.99], [-5.73, -3.18, 14.99], [-3.81, -0.84, 14.97], [-1.97, -4.28, 16.03], [-3.48, -3.03, 16.92], [-5.38, -5.46, 16.89], [-1.47, -0.75, 16.85], [-5.57, -3.33, 17.27], [-3.6, -0.93, 17.23], [-5.81, -1.16, 17.22], [-2.57, -5.95, 17.18], [-9.07, 3.67, 17.17], [-12.47, -7.51, 6.86], [-5.24, -13.43, 7.67], [-8.6, -8.64, 7.8], [-6.24, 3.06, 7.8], [-3.02, 0.53, 7.65], [-5.48, -11.29, 7.65], [-7.57, -11.52, 8.09], [-5.68, -9.14, 7.95], [-5.17, 0.32, 7.95], [-9.09, -10.28, 9.0], [-10.62, -9.03, 9.9], [-5.35, -11.38, 9.96], [-2.91, 0.43, 9.96], [-5.53, -9.24, 10.11], [-5.04, 0.18, 10.11], [-12.98, -7.1, 10.31], [-5.22, 2.3, 10.32], [-7.65, -9.49, 10.32], [-5.79, -12.98, 11.31], [-7.26, -11.78, 12.28], [-4.83, 0.01, 12.28], [-5.33, -9.42, 12.28], [-5.04, 2.14, 12.47], [-7.47, -9.64, 12.46], [-5.24, 4.28, 12.61], [-7.67, -7.5, 12.63], [-7.18, 1.92, 12.65], [-6.71, 5.48, 13.59], [-12.55, -7.44, 14.53], [-7.28, -9.81, 14.58], [-4.85, 1.99, 14.6], [-7.46, -7.64, 14.75], [-7.0, 1.74, 14.82], [-6.28, -12.59, 14.97], [-7.16, 3.89, 14.92], [-9.6, -7.89, 14.9], [-3.42, 2.79, 15.98], [-9.3, -10.11, 16.84], [-6.78, 1.67, 16.92], [-7.34, -7.86, 16.8], [-7.0, 3.78, 17.19], [-9.44, -8.02, 17.16], [-11.59, -8.22, 17.02], [-4.0, 1.14, 17.15], [-6.31, -10.5, 17.18], [-5.25, -7.51, 6.86], [-6.66, -6.36, 7.67], [-10.02, -1.56, 7.8], [-12.03, -4.01, 7.8], [-8.81, -6.54, 7.65], [-6.9, -4.22, 7.65], [-9.0, -4.44, 8.09], [-7.11, -2.07, 7.95], [-10.96, -6.76, 7.95], [-10.52, -3.2, 9.0], [-3.4, -9.03, 9.9], [-6.78, -4.31, 9.96], [-8.7, -6.65, 9.96], [-6.96, -2.16, 10.11], [-10.83, -6.9, 10.11], [-5.76, -7.1, 10.31], [-11.02, -4.78, 10.32], [-9.08, -2.41, 10.32], [-7.22, -5.9, 11.31], [-8.69, -4.7, 12.28], [-10.62, -7.06, 12.28], [-6.76, -2.35, 12.28], [-10.83, -4.93, 12.48], [-8.89, -2.56, 12.49], [-11.02, -2.79, 12.64], [-9.11, -0.42, 12.66], [-4.32, -12.21, 12.65], [-3.84, -8.67, 13.63], [-5.32, -7.45, 14.57], [-8.72, -2.73, 14.64], [-10.63, -5.07, 14.63], [-8.89, -0.57, 14.84], [-4.14, -12.4, 14.81], [-7.71, -5.5, 14.98], [-4.31, -10.25, 14.98], [-11.03, -0.85, 15.0], [-9.2, -4.29, 16.04], [-10.75, -3.06, 16.98], [-3.93, -12.53, 16.88], [-8.77, -0.76, 16.94], [-4.21, -10.42, 17.27], [-10.92, -0.94, 17.27], [-4.45, -8.24, 17.22], [-9.71, -5.95, 17.23], [-7.67, -3.43, 17.24], [-2.75, 2.31, 31.55], [-9.27, -8.3, 30.39], [-4.95, -11.83, 27.94], [-7.11, -8.3, 26.72], [-2.75, 2.32, 24.26], [-9.25, -8.23, 23.25], [-4.62, -11.11, 20.02], [-6.88, -7.52, 19.88], [-2.77, -4.76, 31.55], [-4.92, -1.22, 30.39], [-9.25, 2.32, 27.94], [-2.76, -1.22, 26.72], [-2.77, -4.76, 24.26], [-4.9, -1.26, 23.26], [-9.65, 2.87, 20.4], [-2.85, -0.65, 19.81], [-11.43, -4.76, 31.55], [-4.94, -8.3, 30.39], [-9.27, -4.76, 27.94], [-2.78, -8.3, 26.72], [-11.43, -4.76, 24.26], [-4.91, -8.3, 23.28], [-9.2, -4.21, 20.32], [-2.51, -7.77, 19.93], [-7.08, 2.31, 31.55], [-0.59, -1.22, 30.39], [-4.92, 2.32, 27.94], [-7.08, 5.86, 26.72], [-7.08, 2.32, 24.26], [-0.64, -1.17, 23.38], [-4.65, 2.95, 20.14], [-11.66, -7.64, 20.03], [-7.1, -4.76, 31.55], [-9.25, -1.22, 30.39], [-4.94, -4.76, 27.94], [-7.09, -1.22, 26.72], [-7.1, -4.76, 24.26], [-9.25, -1.18, 23.39], [-5.06, -4.0, 19.9], [-7.14, -0.25, 20.03]], "largest_force_eV_per_A": 0.045}, "run_times": ["structure search with the learned potential PET-MAD and D3 (175 atoms): 298 s on 16 vCPUs (AMD EPYC).", "r²SCAN+rVV10 relaxation of a slab in our DFT code, 4 runs (135 to 175 atoms): 222 to 1,663 s each on 16 vCPUs (Intel Xeon).", "r²SCAN+rVV10 single point of a slab in our DFT code, 4 runs (135 to 175 atoms): 107 to 708 s each on 16 vCPUs (Intel Xeon).", "r²SCAN+rVV10 relaxation of a slab in our DFT code (40 atoms): 131 s on 16 vCPUs (Intel Xeon).", "r²SCAN+rVV10 single point of a slab in our DFT code (40 atoms): 176 s on 16 vCPUs (Intel Xeon)."]}